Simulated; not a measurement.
{"formula": "(C6H10N2)Cl2", "space_group": "P-1", "property": "band gap under pressure", "method": {"name": "r²SCAN+rVV10, from cells of slightly less and more volume with the shape and atoms relaxed, at 0 K", "program": "dft", "known_error": "In our tests of r²SCAN on nine mostly stiff crystals without moments, the gap's dE/d ln V was on average 1.0 eV from the measured one and its dE/dP 7 meV per GPa, though a soft crystal's error per GPa can be many times that."}, "notes": ["Its molecules, chains or layers are only weakly bound to one another, so the modulus, and any slope per GPa, is rough.", "The remaining notes are on the crystal's structure and ground state.", "In a crystal of molecules, the gap in r²SCAN+rVV10 was typically 35 to 45% narrower than by G₀W₀ in our tests."], "caution": "Some of these results are doubtful; see the notes after them.", "values": {"gap_slope_with_pressure_meV_per_GPa": -85.7, "gap_slope_with_log_volume_eV": 1.61, "least_direct_gap_slope_with_log_volume_eV": 0.75, "hydrostatic_bulk_modulus_GPa": 18.8}, "structure": {"cell": {"a": 4.241, "b": 5.781, "c": 8.569, "alpha": 71.05, "beta": 75.87, "gamma": 78.87}, "sites": [["C", "2i", 0.0676, 0.4336, 0.1579], ["C", "2i", 0.0697, 0.7283, 0.8873], ["C", "2i", 0.1392, 0.6608, 0.0475], ["H", "2i", 0.0696, 0.6687, 0.5804], ["H", "2i", 0.1238, 0.905, 0.7985], ["H", "2i", 0.2503, 0.7825, 0.0857], ["H", "2i", 0.2606, 0.487, 0.3425], ["H", "2i", 0.2851, 0.1868, 0.3485], ["N", "2i", 0.1422, 0.3583, 0.3255], ["Cl", "2i", 0.4401, 0.8011, 0.3707]], "relaxed_in": "r²SCAN+rVV10", "starting_structure": "a measured one from the Crystallography Open Database"}, "ground_state": {"method": "r²SCAN+rVV10", "program": "dft", "energy_above_hull_meV_per_atom": 147, "band_gap_eV": 4.19, "magnetic_order": "none"}, "notes_on_the_results": {"notes": ["With 2% less and more volume (steps of 0.02 in ln V), and the shape and atoms relaxed, the pressure changes by +0.41 and −0.34 GPa, which is a bulk modulus of 18.8 GPa. Each 1% of volume changes a by 0.76%, b by 0.17% and c by 0.02%, and the angles too.", "The r²SCAN+rVV10 gap changes by −32 meV when squeezed and by +32 meV when stretched, so dE/d ln V is 1.61 eV and dE/dP is −85.7 meV per GPa.", "The least direct gap changes by −15 meV when squeezed and by +15 meV when stretched, so its dE/d ln V is 0.75 eV and its dE/dP is −40.2 meV per GPa.", "A slope of under 1 eV in the volume is within the method's error, so even its sign is unsure."]}, "run_times": {"this_property": ["r²SCAN+rVV10 relaxation in a fixed cell, 11 runs (20 atoms, 216 k-points): from 9 s (3 steps) to 19 s (6 steps) on 16 vCPUs, summing to 2.5 min.", "r²SCAN+rVV10 single point with band energies, 3 runs (20 atoms): from 4 s to 6 s (both of those: 60 k-points, bands at 110 k-points) on 16 vCPUs (AMD EPYC), summing to 16 s.", "Together these used 44 vCPU-minutes."]}}